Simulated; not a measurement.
{"formula": "BaMoO3", "space_group": "Cm", "property": "infrared spectrum", "method": {"name": "r²SCAN+U (U = 2.7 eV on Mo), from the harmonic vibrations at Γ and the Born charges, with those charges from Berry phases, and with the electronic permittivity in HSE06", "program": "dft", "known_error": "In our tests of r²SCAN on 200 measured infrared and Raman lines of 41 crystals, half of the frequencies were within 1.6% and nine in ten within 7%, soft ones worst, but no intensity was compared with a measurement; none of those tests was on a magnet."}, "notes": ["In our tests HSE06's electronic permittivity was 5% below the measured one in MnO, and 7 to 25% below PBEsol+U's in four oxides.", "By symmetry, the optical modes are 25A′ + 17A″, seen in both Raman and infrared spectra.", "Only a few kinds of bond are examined in naming a mode's motion, so it may also stretch others.", "The lines are at their harmonic, transverse frequencies, and a negative one is imaginary. Stability away from Γ wasn't calculated. Intensities are areas, averaged over directions and for a mole of the formula as it's written. A relative one has the largest as 100. Brackets give the direction of the field that is absorbed. Only the main shares of the kinetic energy are given.", "The remaining notes are on the crystal's structure and ground state.", "The gap in r²SCAN+U may be too narrow, but a U on Mo or W can also open a gap in a crystal that is really a metal.", "r²SCAN+U can choose the wrong magnetic order, or give one to a crystal that really has none.", "With a U, an order of the d orbitals can distort a crystal far more than it really does."], "caution": "Some of these results are doubtful; see the notes after them.", "structure": {"cell": {"a": 10.257, "b": 5.889, "c": 8.019, "beta": 115.58}, "sites": [["Ba", "2a", 0, 0, 0], ["Ba", "2a", 0.2111, 0, 0.6348], ["Ba", "2a", 0.429, 0, 0.2773], ["Mo", "2a", 0.592, 0, 0.7829], ["Mo", "2a", 0.7151, 0, 0.1356], ["Mo", "2a", 0.8324, 0, 0.4936], ["O", "2a", 0.4947, 0, 0.9573], ["O", "2a", 0.7038, 0, 0.6361], ["O", "2a", 0.9329, 0, 0.3142], ["O", "4b", 0.1905, 0.2698, 0.3091], ["O", "4b", 0.234, 0.2636, 0.9662], ["O", "4b", 0.4606, 0.2539, 0.6392]], "relaxed_in": "r²SCAN+U (U = 2.7 eV on Mo)", "starting_structure": "a calculated one from the Open Quantum Materials Database"}, "values": {"infrared_active_lines": 42, "strongest_line_cm-1": null, "as_calculated_for_the_unstable_structure": {"strongest_line_cm-1": 523, "its_intensity_km_per_mol": 1174, "total_intensity_km_per_mol": 6372, "highest_polar_longitudinal_frequency_cm-1": 695, "lines": [{"frequency_cm-1": -126, "symmetry": "A″ (∥ b)", "relative_intensity": 69, "raman_active": true, "kinetic_energy": "O 80%"}, {"frequency_cm-1": 54, "symmetry": "A′ (⊥ b)", "relative_intensity": 7, "raman_active": true, "kinetic_energy": "Ba 66%, Mo 22%"}, {"frequency_cm-1": 64, "symmetry": "A″ (∥ b)", "relative_intensity": 4, "raman_active": true, "kinetic_energy": "O 47%, Ba 34%, Mo 18%"}, {"frequency_cm-1": 66, "symmetry": "A′ (⊥ b)", "relative_intensity": 1, "raman_active": true, "kinetic_energy": "Ba 47%, O 34%, Mo 19%"}, {"frequency_cm-1": 74, "symmetry": "A″ (∥ b)", "relative_intensity": 0, "raman_active": true, "kinetic_energy": "O 88%"}, {"frequency_cm-1": 81, "symmetry": "A′ (⊥ b)", "relative_intensity": 0, "raman_active": true, "kinetic_energy": "Ba 95%"}, {"frequency_cm-1": 82, "symmetry": "A′ (⊥ b)", "relative_intensity": 2, "raman_active": true, "kinetic_energy": "Ba 87%"}, {"frequency_cm-1": 96, "symmetry": "A″ (∥ b)", "relative_intensity": 1, "raman_active": true, "kinetic_energy": "Ba 77%, O 18%"}, {"frequency_cm-1": 99, "symmetry": "A′ (⊥ b)", "relative_intensity": 0, "raman_active": true, "kinetic_energy": "Ba 99%"}, {"frequency_cm-1": 104, "symmetry": "A″ (∥ b)", "relative_intensity": 12, "raman_active": true, "kinetic_energy": "Ba 61%, O 32%"}, {"frequency_cm-1": 112, "symmetry": "A′ (⊥ b)", "relative_intensity": 0, "raman_active": true, "kinetic_energy": "Ba 50%, O 42%"}, {"frequency_cm-1": 118, "symmetry": "A″ (∥ b)", "relative_intensity": 2, "raman_active": true, "kinetic_energy": "Ba 53%, O 26%, Mo 21%"}, {"frequency_cm-1": 119, "symmetry": "A′ (⊥ b)", "relative_intensity": 14, "raman_active": true, "kinetic_energy": "Ba 53%, Mo 25%, O 22%"}, {"frequency_cm-1": 136, "symmetry": "A″ (∥ b)", "relative_intensity": 8, "raman_active": true, "kinetic_energy": "O 88%"}, {"frequency_cm-1": 188, "symmetry": "A′ (⊥ b)", "relative_intensity": 0, "raman_active": true, "kinetic_energy": "Mo 74%, O 26%"}, {"frequency_cm-1": 188, "symmetry": "A″ (∥ b)", "relative_intensity": 0, "raman_active": true, "kinetic_energy": "Mo 53%, O 45%"}, {"frequency_cm-1": 218, "symmetry": "A″ (∥ b)", "relative_intensity": 0, "raman_active": true, "kinetic_energy": "O 53%, Mo 46%"}, {"frequency_cm-1": 220, "symmetry": "A′ (⊥ b)", "relative_intensity": 2, "raman_active": true, "kinetic_energy": "Mo 67%, O 31%"}, {"frequency_cm-1": 224, "symmetry": "A′ (⊥ b)", "relative_intensity": 0, "raman_active": true, "kinetic_energy": "Mo 61%, O 38%"}, {"frequency_cm-1": 226, "symmetry": "A″ (∥ b)", "relative_intensity": 11, "raman_active": true, "kinetic_energy": "O 86%"}, {"frequency_cm-1": 261, "symmetry": "A″ (∥ b)", "relative_intensity": 0, "raman_active": true, "kinetic_energy": "O 81%, Mo 19%"}, {"frequency_cm-1": 272, "symmetry": "A′ (⊥ b)", "relative_intensity": 0, "raman_active": true, "kinetic_energy": "Mo 87%"}, {"frequency_cm-1": 280, "symmetry": "A″ (∥ b)", "relative_intensity": 5, "raman_active": true, "kinetic_energy": "O 85%"}, {"frequency_cm-1": 293, "symmetry": "A′ (⊥ b)", "relative_intensity": 35, "raman_active": true, "kinetic_energy": "O 81%, Mo 19%"}, {"frequency_cm-1": 300, "symmetry": "A′ (⊥ b)", "relative_intensity": 46, "raman_active": true, "kinetic_energy": "O 72%, Mo 27%"}, {"frequency_cm-1": 321, "symmetry": "A′ (⊥ b)", "relative_intensity": 7, "raman_active": true, "kinetic_energy": "O 71%, Mo 28%"}, {"frequency_cm-1": 326, "symmetry": "A″ (∥ b)", "relative_intensity": 3, "raman_active": true, "kinetic_energy": "O 92%"}, {"frequency_cm-1": 342, "symmetry": "A′ (⊥ b)", "relative_intensity": 4, "raman_active": true, "kinetic_energy": "O 84%, Mo 15%"}, {"frequency_cm-1": 375, "symmetry": "A′ (⊥ b)", "relative_intensity": 14, "raman_active": true, "kinetic_energy": "O 97%", "motion": "stretches Mo–O"}, {"frequency_cm-1": 388, "symmetry": "A′ (⊥ b)", "relative_intensity": 41, "raman_active": true, "kinetic_energy": "O 95%", "motion": "stretches Mo–O"}, {"frequency_cm-1": 389, "symmetry": "A′ (⊥ b)", "relative_intensity": 25, "raman_active": true, "kinetic_energy": "O 96%", "motion": "stretches Mo–O"}, {"frequency_cm-1": 390, "symmetry": "A″ (∥ b)", "relative_intensity": 0, "raman_active": true, "kinetic_energy": "O 99%", "motion": "stretches Mo–O"}, {"frequency_cm-1": 482, "symmetry": "A″ (∥ b)", "relative_intensity": 14, "raman_active": true, "kinetic_energy": "O 85%, Mo 15%", "motion": "stretches Mo–O"}, {"frequency_cm-1": 520, "symmetry": "A′ (⊥ b)", "relative_intensity": 6, "raman_active": true, "kinetic_energy": "O 90%", "motion": "stretches Mo–O"}, {"frequency_cm-1": 523, "symmetry": "A″ (∥ b)", "relative_intensity": 100, "raman_active": true, "kinetic_energy": "O 94%", "motion": "stretches Mo–O"}, {"frequency_cm-1": 536, "symmetry": "A′ (⊥ b)", "relative_intensity": 21, "raman_active": true, "kinetic_energy": "O 88%", "motion": "stretches Mo–O"}, {"frequency_cm-1": 546, "symmetry": "A′ (⊥ b)", "relative_intensity": 41, "raman_active": true, "kinetic_energy": "O 85%, Mo 15%", "motion": "stretches Mo–O"}, {"frequency_cm-1": 550, "symmetry": "A″ (∥ b)", "relative_intensity": 9, "raman_active": true, "kinetic_energy": "O 84%, Mo 16%", "motion": "stretches Mo–O"}, {"frequency_cm-1": 597, "symmetry": "A′ (⊥ b)", "relative_intensity": 8, "raman_active": true, "kinetic_energy": "O 86%", "motion": "stretches Mo–O"}, {"frequency_cm-1": 613, "symmetry": "A′ (⊥ b)", "relative_intensity": 16, "raman_active": true, "kinetic_energy": "O 97%", "motion": "stretches Mo–O"}, {"frequency_cm-1": 643, "symmetry": "A′ (⊥ b)", "relative_intensity": 0, "raman_active": true, "kinetic_energy": "O 99%", "motion": "stretches Mo–O"}, {"frequency_cm-1": 669, "symmetry": "A′ (⊥ b)", "relative_intensity": 10, "raman_active": true, "kinetic_energy": "O 98%", "motion": "stretches Mo–O"}]}}, "ground_state": {"method": "r²SCAN+U", "program": "dft", "energy_above_hull_meV_per_atom": 107, "magnetic_order": "antiferromagnetic"}, "notes_on_the_results": {"notes": ["No line or strength counts as a value, since the structure is unstable.", "The Born charges, as means over directions and each element's atoms, are 2.93 for Ba, 5.06 for Mo and −2.67 for O. A line's dipole needn't follow from the mean Born charges, since their principal values run from 2.43 to 6.29 for Mo and from −6.77 to −1.08 for O.", "An imaginary frequency means that in r²SCAN+U the crystal would distort along that vibration. Moving the atoms along the vibration at 126i cm⁻¹ would lower the space group to P1.", "The remaining notes are on the crystal's structure and ground state.", "The crystal's relaxation began in space group R-3m with 15 atoms in the primitive cell, and didn't keep that symmetry.", "The crystal lies 107 meV per atom above another structure of this formula, one built by analogy with a form of SrMoO₃, in space group P4/mmm.", "Another structure of this formula, one from the Materials Project in space group P4/mmm, lies 87 meV per atom below the crystal.", "A U works against bonds between atoms of Mo or W, and favours moments in their place: in our tests with r²SCAN, it removed the pairs of MoO₂'s measured structure, and took the real La₂Mo₂O₇ from 9 to 67 meV per atom above the hull. This crystal has such bonds, so its energy above the hull is probably too high. Here such atoms have moments and lie near enough to bond, so those moments, the structure and any gap may be false."]}, "run_times": {"this_property": ["r²SCAN+U finite-difference Γ-point phonons with their ground state (30 atoms, 60 k-points, spin-polarised): 62 min on 16 vCPUs (Intel Xeon).", "r²SCAN+U single point with Berry-phase polarisation, 55 runs (30 atoms, 196 k-points, spin-polarised): 69 s to 9.9 min each on 16 vCPUs, summing to 3.7 h.", "HSE06 single point (30 atoms, 24 k-points, spin-polarised): 41 min on 16 vCPUs (Intel Xeon).", "HSE06 DFPT permittivity and Born charges with their ground state (30 atoms, 24 k-points, further k-points of its own for the field's response, spin-polarised): 26 min on 32 vCPUs (AMD EPYC).", "Together these used 101 vCPU-hours."]}}